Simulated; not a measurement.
{"formula": "Ba(OH)Cl·2H2O", "space_group": "P4/nmm", "property": "orbital make-up of the electronic states", "method": {"name": "r²SCAN+rVV10, with Löwdin's projections of the states", "program": "our DFT code", "known_error": "In our tests on 61 crystals, our DFT code and VASP agreed within 0.05 eV on a centre and 1 point on a share nine times in ten, but another choice of orbitals often changes a share by 10 to 60% of itself, and typically moves a centre by 0.1 eV, or by 0.3 for an early metal's d and 0.7 for a metal's p."}, "notes": ["Our DFT code projects the states on free atoms' orbitals, made orthogonal by Löwdin's method, and our own script averages over energy, so counts and shares are approximate.", "A shell's centre is the mean energy of the middle 80% of its filled states, over all its element's atoms, and its marks are the means around their 10% and 90% points. Its count includes its share of the bonds, so a formally empty shell has one too.", "What a shell has below the lowest energy that is counted, as in the 2s bands of N, O and F, is left out, so its count can be short.", "Energies are from the valence-band top, and states are counted down to −12 eV, or −17 for Ba 5p. A shell may have gaps between its marks, so its centre is a mean and needn't be a level. Weight in a distant band can pull a mark far out, and the centre too.", "The shares of the highest filled and the lowest empty state are means over any states that are degenerate with them. Those within 0.3 eV can differ, since a flatter band nearby can outweigh that state.", "The rest of the states lies in shells that aren't named, such as most elements' outer s, or in no orbital, as between the atoms. Most metals' empty p shells aren't projected on, so their neighbours' counts and shares take in part of that weight.", "The empty d shell of Ba is projected on for the shares, and not for the counts.", "The d shell of Ba is wide enough to take in part of the neighbours' states, so its weight in the filled states can be too high.", "These states are calculated without spin–orbit coupling, which would split Ba 5p.", "The remaining notes are on the crystal's structure and ground state.", "The gap in r²SCAN+rVV10 is typically 20 to 30% too narrow, by our tests."], "structure": {"origin_choice": 2, "cell": {"a": 4.484, "c": 11.306}, "sites": [["Ba", "2c", 0.25, 0.25, 0.1828], ["O", "2c", 0.25, 0.25, 0.5616], ["O", "4f", 0.75, 0.25, 0.3252], ["H", "2c", 0.25, 0.25, 0.4767], ["H", "8i", 0.25, 0.5691, 0.6218], ["Cl", "2c", 0.25, 0.25, 0.9022]], "relaxed_in": "r²SCAN+rVV10", "starting_structure": "a calculated one from the Materials Project"}, "values": {"filled_shells": {"Ba 5p": {"electrons_per_atom": 6.0, "centre_eV": -10.29, "lower_mark_eV": -10.4, "upper_mark_eV": -9.7}, "O 2p": {"electrons_per_atom": 5.1, "centre_eV": -2.63, "lower_mark_eV": -6.9, "upper_mark_eV": -0.3}, "H 1s": {"electrons_per_atom": 0.4, "centre_eV": -5.96, "lower_mark_eV": -7.5, "upper_mark_eV": -3.4}, "Cl 3p": {"electrons_per_atom": 5.8, "centre_eV": -1.32, "lower_mark_eV": -2.0, "upper_mark_eV": -0.9}}, "shares_within_0.3_eV_of_the_valence_band_top_percent": {"O 2p": 95, "Cl 3p": 3, "H 1s": 1, "Ba 5d": 1, "the rest": 1}, "shares_within_0.3_eV_of_the_conduction_band_bottom_percent": {"Ba 5d": 78, "O 2p": 3, "Cl 3p": 1, "the rest": 18}, "shares_of_the_highest_filled_state_percent": {"O 2p": 98, "Cl 3p": 1, "the rest": 1}, "shares_of_the_lowest_empty_state_percent": {"Ba 5d": 79, "O 2p": 3, "the rest": 18}}, "ground_state": {"method": "r²SCAN+rVV10", "program": "our DFT code", "energy_above_hull_meV_per_atom": 0, "magnetic_order": "none"}, "notes_on_the_results": {"notes": ["The highest energy at which Ba 5p holds most of the states is −10.09 eV, and the next band begins 2.35 eV above that."]}, "run_times": {"this_property": ["Our DFT code, r²SCAN+rVV10 single point with density of states, 2 runs (20 atoms, 108 k-points, 845-point k-mesh for the density of states): 12 s each on 16 vCPUs (AMD EPYC).", "Of these, the runs added for the analysis of the shells (methods run: r²SCAN+rVV10) used 3.2 vCPU-minutes.", "Of these, the runs added for the analysis of the band edges (methods run: r²SCAN+rVV10) used 3.2 vCPU-minutes.", "A calculation may also rest on runs that weren't added for it."]}}